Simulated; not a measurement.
{"formula": "YMgGe", "space_group": "Pnma", "property": "magnetic moments under pressure", "method": {"name": "r²SCAN, from cells of slightly less and more volume with the shape and atoms relaxed, at 0 K", "program": "dft", "known_error": "In our tests of r²SCAN on three strongly magnetic metals, the net moment's fall with pressure was within 12% of the measured one in two of them, but three times too small in YFe₂, and in 29 crystals whose d ln m/d ln V was 1 or more, another meta-GGA found no magnetic order in half, and typically differed by a factor of two in the rest."}, "caution": "The crystal's structure or ground state is in some doubt; see the notes after the results.", "structure": {"cell": {"a": 7.224, "b": 4.231, "c": 8.651}, "sites": [["Y", "4c", 0.0295, 0.25, 0.1724], ["Mg", "4c", 0.1429, 0.25, 0.5594], ["Ge", "4c", 0.2639, 0.25, 0.8737]], "relaxed_in": "r²SCAN", "starting_structure": "a calculated one from the Alexandria database"}, "values": {"log_moment_slope_with_log_volume": -0.21, "hydrostatic_bulk_modulus_GPa": 70.5}, "ground_state": {"method": "r²SCAN", "program": "dft", "energy_above_hull_meV_per_atom": 50, "magnetic_order": "ferromagnetic"}, "notes_on_the_results": {"notes": ["With 2% less and more volume (steps of 0.02 in ln V), and the shape and atoms relaxed, in the same magnetic order, the pressure changes by +1.47 and −1.35 GPa, which is a bulk modulus of 70.5 GPa. Each 1% of volume changes a by 0.29%, b by 0.30% and c by 0.41%.", "The integral of the spin density's size, which is 0.24 μB per atom, changes by +0.43% when squeezed and by −0.43% when stretched, so d ln m/d ln V is −0.21. The net moment changes by +0.003 and −0.003 μB per formula unit.", "The remaining notes are on the crystal's structure and ground state.", "The crystal lies 50 meV per atom above another structure of this formula, one built by analogy with a form of TbMgSn, in space group I4/mmm.", "DFT often gives a metal weak moments that the real one lacks, so this one's may not be real."]}, "run_times": {"this_property": ["r²SCAN relaxation in a fixed cell, 6 runs (12 atoms, 320 k-points, spin-polarised): from 51 s (1 step) to 1.7 min (3 steps) on 16 vCPUs, summing to 7.1 min."]}}